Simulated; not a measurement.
{"series": "Capture at the levels of Ga_As–S_As in zinc-blende GaAs", "what_changes": "the charge", "about": "These values are gathered from the members' own records, and the series may have further members that aren't given here. A pair of members is compared in the methods that have both. The methods disagree on it if two put it in opposite orders, each by more than any stated margin, and it's otherwise too close to tell if one is within that margin. Signs are counted likewise. A percentage is null where the mean size is within the margin. Agreement between methods doesn't show that they're right.", "quantities": [{"quantity": "the level above the valence band, in eV", "methods_and_checks": ["DFT, in supercells of 120 to 224 sites, with the screened hybrid HSE06, r²SCAN with 1/ε∞ of exact exchange (DD-r²SCAN), the middle-range hybrid HISS and plain r²SCAN. Each has its own band edges and its own curves, along the line between the two charges' minima. A small v is a vacancy. HSE06's levels passed their lab check, missing 55 measured ones, mostly in Si, Ge and GaN, by 0.13 eV on average (10% of the gap), while HISS's and r²SCAN's failed it. HSE06's differences within a host missed by 0.14 eV, nearly their own mean size, its only three in oxides were about 0.4 eV too shallow, and no gate oxide or silicon nitride was checked."], "members": [{"member": "(+1/0)", "note": "Its own record has further notes.", "HSE06": 0.27, "HISS": 0.37, "r²SCAN": 0.11}, {"member": "(0/-1)", "HSE06": 0.52, "DD-r²SCAN": 0.52, "HISS": 0.65, "r²SCAN": 0.35}]}, {"quantity": "the mean of the two charges' relaxation energies, in eV", "methods_and_checks": ["DFT, in supercells of 120 to 224 sites, with the screened hybrid HSE06, r²SCAN with 1/ε∞ of exact exchange (DD-r²SCAN), the middle-range hybrid HISS and plain r²SCAN. Each has its own band edges and its own curves, along the line between the two charges' minima. A small v is a vacancy. These missed their lab check: 20 in HSE06, mostly in GaN, were too large by 0.17 eV on average (53% of their mean), as an offset and not a factor, though changes within a host were good to 28%."], "members": [{"member": "(+1/0)", "note": "Its own record has further notes. r²SCAN's rests on an extended curve."}, {"member": "(0/-1)"}]}, {"quantity": "the classical barrier to capturing an electron, in eV, where the level is in the gap and the curves give one under 2.5", "methods_and_checks": ["DFT, in supercells of 120 to 224 sites, with the screened hybrid HSE06, r²SCAN with 1/ε∞ of exact exchange (DD-r²SCAN), the middle-range hybrid HISS and plain r²SCAN. Each has its own band edges and its own curves, along the line between the two charges' minima. A small v is a vacancy. These missed their lab check: half of 16 in HSE06 were 0.12 to 2.3 eV where the measured activation energy is under 0.09, so a high one doesn't show that the real capture is slow."], "members": [{"member": "(+1/0)", "note": "Its own record has further notes. HSE06's, DD-r²SCAN's, HISS's and r²SCAN's rest on an extended curve."}, {"member": "(0/-1)"}]}, {"quantity": "the classical barrier to capturing a hole, in eV, where the level is in the gap and the curves give one under 2.5", "methods_and_checks": ["DFT, in supercells of 120 to 224 sites, with the screened hybrid HSE06, r²SCAN with 1/ε∞ of exact exchange (DD-r²SCAN), the middle-range hybrid HISS and plain r²SCAN. Each has its own band edges and its own curves, along the line between the two charges' minima. A small v is a vacancy. These missed their lab check: half of 16 in HSE06 were 0.12 to 2.3 eV where the measured activation energy is under 0.09, so a high one doesn't show that the real capture is slow."], "members": [{"member": "(+1/0)", "note": "Its own record has further notes. HSE06's, DD-r²SCAN's, HISS's and r²SCAN's rest on an extended curve.", "HSE06": 0.01, "DD-r²SCAN": 0.02, "HISS": 0.02, "r²SCAN": 0.0}, {"member": "(0/-1)", "note": "HSE06's, DD-r²SCAN's, HISS's and r²SCAN's rest on an extended curve."}]}]}